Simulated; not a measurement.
{"formula": "PaPdSi", "space_group": "P3m1", "property": "orbital make-up of the electronic states", "method": {"name": "r²SCAN, with Löwdin's projections of the states", "program": "our DFT code", "known_error": "In our tests on 61 crystals, our DFT code and VASP agreed within 0.05 eV on a centre and 1 point on a share nine times in ten, but another choice of orbitals often changes a share by 10 to 60% of itself, and typically moves a centre by 0.1 eV, or by 0.3 for an early metal's d and 0.7 for a metal's p."}, "notes": ["Our DFT code projects the states on free atoms' orbitals, made orthogonal by Löwdin's method, and our own script averages over energy, so counts and shares are approximate.", "A shell's centre is the mean energy of the middle 80% of its filled states, over all its element's atoms, and its marks are the means around their 10% and 90% points. Its count includes its share of the bonds, so a formally empty shell has one too.", "Energies are from the Fermi level, and states are counted down to −12 eV, or −17 for Pa 6d and Si 3p. A shell may have gaps between its marks, so its centre is a mean and needn't be a level. Weight in a distant band can pull a mark far out, and the centre too.", "In reality the 5f states of Pa are much changed by spin–orbit coupling and by correlation, which are left out, so their figures are only a rough guide.", "Densities of states are of both spins, and are converged to about 5%, except beside narrow peaks and in dips. Those at the Fermi level are averaged over about 0.1 eV, so beside a steep edge they take in its tail.", "The rest of the states lies in shells that aren't named, such as most elements' outer s, or in no orbital, as between the atoms. Most metals' empty p shells aren't projected on, so their neighbours' counts and shares take in part of that weight.", "The d shell of Pa is wide enough to take in part of the neighbours' states, so its weight in the filled states and at the Fermi level can be too high.", "The remaining notes are on the crystal's structure and ground state.", "Few compounds of Pa have been made, so a missing competing phase is likelier than usual.", "DFT can miss strong correlation in the 5f bands of protactinium, so the real states at the Fermi level may be quite different."], "values": {"filled_shells": {"Pa 6d": {"electrons_per_atom": 3.1, "centre_eV": -2.94, "lower_mark_eV": -7.4, "upper_mark_eV": -0.4}, "Pa 5f": {"electrons_per_atom": 1.6, "centre_eV": -1.22, "lower_mark_eV": -4.2, "upper_mark_eV": -0.1}, "Pd 4d": {"electrons_per_atom": 9.0, "centre_eV": -4.34, "lower_mark_eV": -5.6, "upper_mark_eV": -2.7}, "Si 3p": {"electrons_per_atom": 2.7, "centre_eV": -2.88, "lower_mark_eV": -5.5, "upper_mark_eV": -0.8}}, "states_at_the_fermi_level_per_eV_per_atom": 0.94, "mean_states_per_eV_per_atom_in_ranges_from_the_fermi_level": {"−1.5 to 0 eV": 0.78, "−0.3 to 0 eV": 0.8, "0 to 0.3 eV": 0.83, "0 to 1.5 eV": 3.03}, "shares_at_the_fermi_level_percent": {"Pa 5f": 53, "Pa 6d": 29, "Si 3p": 6, "Pd 4d": 4, "the rest": 8}, "states_at_the_fermi_level_per_eV_per_atom_of_its_element": {"Pa 6d": 0.83, "Pa 5f": 1.5, "Pd 4d": 0.1, "Si 3p": 0.17}}, "structure": {"cell": {"a": 4.218, "c": 3.779}, "sites": [["Pa", "1a", 0, 0, 0], ["Pd", "1b", "1/3", "2/3", 0.4743], ["Si", "1c", "2/3", "1/3", 0.5205]], "relaxed_in": "r²SCAN", "starting_structure": "a calculated one from the Open Quantum Materials Database"}, "ground_state": {"method": "r²SCAN", "program": "our DFT code", "energy_above_hull_meV_per_atom": 0, "magnetic_order": "none"}, "notes_on_the_results": {"notes": ["Within 1.5 eV of the Fermi level the density of states, per eV and atom and averaged over about 0.1 eV, is highest (6.07) at +0.90 eV. It stays above half of that from +0.53 to +1.23 eV. Within 1.5 eV of the Fermi level it is lowest (0.53) at −0.35 eV."]}, "run_times": {"this_property": ["Our DFT code, r²SCAN single point with density of states (3 atoms, 900 k-points, 5,508-point k-mesh for the density of states): 44 s on 4 vCPUs (Intel Xeon)."]}}